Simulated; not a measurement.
{"formula": "K4YPu3O12", "space_group": "P-1", "property": "relaxed structure and formation energy", "method": {"name": "r²SCAN+U (U = 1 eV on Pu)", "program": "dft", "known_error": "On 18 oxides and halides of Np and Pu in our tests, each left out of the fit of its elements' energies, it missed measured formation enthalpies by 0.04 eV per atom on average, but, partly against estimated enthalpies, it put some halides 0.05 to 0.27 too low."}, "notes": ["A learned potential took the relaxation's first steps, and DFT finished it. No distortion of lower symmetry was looked for, except any that an order of spins or orbitals brings, so the crystal may be unstable against one.", "The values with spin–orbit coupling rest on a further run, with no atom moved and the spins started along c. All the others leave it out.", "The hull is built from a list of measured and predicted phases of these elements, in the same method. Most of those were relaxed by a learned potential and then loosely by DFT, which in a few left the potential's cell as it was.", "The energies of the metals with a U, and of O₂, F₂ and Cl₂, each have a shift that is fitted to measured formation enthalpies.", "The density takes Pu's mass number as 244.", "A label such as K1 counts that element's sites, in the structure's order.", "The formation energy is relative to bcc K, hcp Y (ferromagnetic in r²SCAN, unlike the real metal; the moments lower that metal by about 40 meV per Y atom), Pu's fitted energy and O₂'s fitted energy.", "Our list of phases has no other structure of this formula, so none was compared.", "The moments on plutonium are the spins alone, without the orbital moment, which opposes the spin and is usually as large or larger. The real moments on plutonium, and their order, may be quite different, or they may vanish.", "Plutonium has no stable isotope, so this crystal is radioactive.", "The formation energy isn't corrected for spin–orbit coupling.", "In our tests on NpO₂ and PuO₂, the gap in r²SCAN+U was 0.9 to 1.4 eV too narrow (against the measured gaps in McCleskey et al., J. Appl. Phys. 113, 013515, 2013).", "With spin–orbit coupling a gap in r²SCAN+U is usually too narrow, so it needn't be nearer the real one than the gap without.", "r²SCAN+U can choose the wrong magnetic order, or give one to a crystal that really has none.", "With a U, an order of the f orbitals can distort a crystal far more than it really does."], "caution": "Some of these results are doubtful; see the notes after them.", "structure": {"cell": {"a": 7.363, "b": 7.376, "c": 7.378, "alpha": 109.52, "beta": 109.41, "gamma": 109.4}, "sites": [["K", "1a", 0, 0, 0], ["K", "1e", 0.5, 0.5, 0], ["K", "1f", 0.5, 0, 0.5], ["K", "1g", 0, 0.5, 0.5], ["Y", "1b", 0, 0, 0.5], ["Pu", "1c", 0, 0.5, 0], ["Pu", "1d", 0.5, 0, 0], ["Pu", "1h", 0.5, 0.5, 0.5], ["O", "2i", 0.0018, 0.2637, 0.7688], ["O", "2i", 0.2432, 0.5003, 0.2446], ["O", "2i", 0.2491, 0.7461, 0.9983], ["O", "2i", 0.2629, 0.995, 0.7593], ["O", "2i", 0.2684, 0.2685, 0.5022], ["O", "2i", 0.4949, 0.235, 0.2358]], "relaxed_in": "r²SCAN+U (U = 1 eV on Pu)", "before_relaxation": {"source": "a calculated one from the Alexandria database", "space_group": "Im-3m", "cell": {"a": 8.569}, "sites": [["K", "8c", 0.25, 0.25, 0.25], ["Y", "2a", 0, 0, 0], ["Pu", "6b", 0, 0.5, 0.5], ["O", "12d", 0.25, 0, 0.5], ["O", "12e", 0.2656, 0, 0]]}}, "values": {"formation_energy_eV_per_atom": -2.745, "energy_above_hull_meV_per_atom": 34, "band_gap_eV": 1.27, "density_g_per_cm3": 6.29, "volume_Å3_per_atom": 15.44, "magnetic_order": "antiferromagnetic", "kind_of_order_is_decided_in_this_method": true, "net_moment_μB_per_formula_unit": 0.0, "band_gap_with_spin_orbit_eV": 1.13, "dimensions_of_bonding": 3, "is_polar": false, "nearest_neighbours_Å": {"Pu–O": 1.98, "Y–O": 2.25, "K–O": 2.98}, "neighbours": {"K1, K2, K3 and K4": "12 O at 2.98 to 3.05 Å [KO₁₂ cuboctahedron]", "Y": "6 O (2 at 2.25, 2 at 2.26 and 2 at 2.28 Å) [YO₆ octahedron]", "Pu1 and Pu2": "6 O at 2.00 to 2.14 Å [PuO₆ octahedron]", "Pu3": "6 O (2 at 1.98, 2 at 2.18 and 2 at 2.23 Å) [PuO₆ octahedron, uneven bonds]", "O1, O4 and O5": "1 Pu at 1.98 to 2.01 Å, 1 Y at 2.25 to 2.28 Å and 4 K at 2.98 to 3.05 Å", "O2, O3 and O6": "2 Pu at 2.03 to 2.23 Å (178 to 180° apart) and 4 K at 2.98 to 3.04 Å"}, "shortest_distances_of_other_pairs_Å": {"K–Y": 3.68, "K–Pu": 3.68}, "lowest_mixture_of_other_formulas": [{"formula": "K2PuO4", "space_group": "I4/mmm", "share_of_atoms": 0.7, "formation_energy_eV_per_atom": -2.456, "structure_is_from": "the Materials Project"}, {"formula": "YPuO4", "space_group": "R-3m", "share_of_atoms": 0.3, "formation_energy_eV_per_atom": -3.532, "structure_is_from": "OQMD"}], "energy_above_that_mixture_meV_per_atom": 34}, "notes_on_the_results": {"notes": ["The crystal's structure is within 0.1 Å of space group I4/mmm.", "The crystal's relaxation began in space group Im-3m with 20 atoms in the primitive cell, and didn't keep that symmetry.", "Through its 6 O, Y shares corners with 6 Pu. Through its 6 O, each Pu shares corners with 2 Y and 4 Pu (Pu–O–Pu 178 to 180°). That count leaves out K.", "Occupations of the f shells' natural orbitals, out of 1 for each spin, with U = 1 eV on Pu: Pu2, majority 0.99, 0.97, 0.51, 0.44, 0.28, 0.22, 0.21 and minority 0.29, 0.27, 0.23, 0.16, 0.15, 0.10, 0.00; Pu3, majority 0.99, 0.98, 0.97, 0.50, 0.24, 0.22, 0.14 and minority 0.27, 0.17, 0.15, 0.09, 0.07, 0.05, 0.00; Pu1, majority 0.99, 0.97, 0.52, 0.43, 0.31, 0.23, 0.22 and minority 0.29, 0.25, 0.24, 0.14 × 2, 0.09, 0.00. These 5f orbitals are found without spin–orbit coupling, which would mix them, so the real states are combinations of them.", "The electrons with a U may settle in several states, and this is the lowest that a search found in this cell. The orbitals with a U have less symmetry than the starting structure, and the atoms were free to follow.", "Whether the band gap is direct is left open, since the calculated cell, of 40 atoms, is nearly 8 copies of a smaller one, whose bands it folds together.", "Its band edges weren't searched for again with spin–orbit coupling, so its gap with that may be too wide."]}, "run_times": {"relaxation_and_ground_state": ["The learned potential PET-OMat, first guess at the structure, which DFT may not use (20 atoms): 10 s on 4 vCPUs (AMD EPYC).", "r²SCAN+U single point, 6 runs (20 atoms): from 30 s to 14 min (both of those: 3×3×3 k-mesh, spin-polarised) on 4 vCPUs (Intel Xeon), summing to 18 min.", "r²SCAN+U single point, 30 runs (spin-polarised): from 35 s (40 atoms, 12 k-points, light settings) to 8.9 min (20 atoms, 6×6×6 k-mesh) on 16 vCPUs (Intel Xeon), summing to 76 min.", "r²SCAN+U search for the lowest filling of the orbitals, 3 runs (spin-polarised, light settings): from 2.6 min (40 atoms, 4 k-points) to 7.1 min (20 atoms, 8 k-points) on 4 vCPUs (Intel Xeon), summing to 14 min.", "r²SCAN+U relaxation, 7 runs (spin-polarised): from 9.3 min (20 atoms, 150 k-points, 2 steps) to 35 min (20 atoms, 4×4×4 k-mesh, 15 steps) on 16 vCPUs (Intel Xeon), summing to 1.9 h.", "r²SCAN+U relaxation (20 atoms, 4×4×4 k-mesh, spin-polarised, 19 steps): 41 min on 32 vCPUs (Intel Xeon).", "r²SCAN+U relaxation, with its SCF unconverged (20 atoms, 4×4×4 k-mesh, spin-polarised): 4.0 min on 16 vCPUs (Intel Xeon).", "r²SCAN+U single point with band energies, 3 runs (40 atoms, spin-polarised): from 83 s (12 k-points, bands at 13 k-points) to 7.8 min (75 k-points, bands at 80 k-points) on 16 vCPUs (Intel Xeon), summing to 14 min.", "r²SCAN+U+SOC single point with band energies (40 atoms, 12 k-points, bands at 13 k-points): 24 min on 16 vCPUs (Intel Xeon).", "Together these used 86 vCPU-hours."]}}